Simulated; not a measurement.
{"formula": "RaPdO2", "space_group": "Cmcm", "property": "relaxed structure and formation energy", "method": {"name": "r²SCAN", "program": "dft", "known_error": "On oxides and halides in our tests, it missed measured formation enthalpies by 0.07 eV per atom and volumes by 1% on average."}, "notes": ["A learned potential took the relaxation's first steps, and DFT finished it. No distortion of lower symmetry was looked for, except any that an order of spins or orbitals brings, so the crystal may be unstable against one.", "The values with spin–orbit coupling rest on a further run, with no atom moved. All the others leave it out.", "The hull is built from a list of measured and predicted phases of these elements, in the same method. Most of those were relaxed by a learned potential and then loosely by DFT, which in a few left the potential's cell as it was.", "In our tests the cohesive energies of 22 transition metals missed by 0.4 eV per atom on average, and a compound carries its elements' errors in proportion.", "The formation energy is relative to bcc Ra, fcc Pd (ferromagnetic in r²SCAN, unlike the real metal; the moments lower that metal by about 10 meV per Pd atom) and O₂ molecules.", "Our list of phases has no other structure of this formula, so none was compared.", "Nearly all the compounds of Ra from which the hull is built are copies of like elements' compounds, so a missing competing phase is likelier than usual.", "Radium has no stable isotope, so this crystal is radioactive."], "caution": "Some of these results are doubtful; see the notes after them.", "structure": {"cell": {"a": 5.95, "b": 9.453, "c": 5.306}, "sites": [["Ra", "4c", 0, 0.3458, 0.25], ["Pd", "4a", 0, 0, 0], ["O", "8g", 0.2267, 0.083, 0.25]], "relaxed_in": "r²SCAN", "before_relaxation": {"source": "a guess, made by putting other elements into another crystal's structure, with its cell estimated from like compounds, by learned potentials and a fit to DFT's volumes", "space_group": "Cmcm", "cell": {"a": 5.936, "b": 9.337, "c": 5.442}, "sites": [["Ra", "4c", 0, 0.3426, 0.25], ["Pd", "4a", 0, 0, 0], ["O", "8g", 0.2298, 0.0818, 0.25]]}}, "values": {"formation_energy_eV_per_atom": -1.717, "energy_above_hull_meV_per_atom": 0, "cohesive_energy_eV_per_atom": 4.53, "band_gap_eV": 1.01, "gap_is_direct": false, "least_direct_gap_eV": 1.26, "density_g_per_cm3": 8.11, "volume_Å3_per_atom": 18.65, "magnetic_order": "none", "formation_energy_with_spin_orbit_eV_per_atom": -1.718, "band_gap_with_spin_orbit_eV": 1.01, "least_direct_gap_with_spin_orbit_eV": 1.26, "dimensions_of_bonding": 3, "is_polar": false, "nearest_neighbours_Å": {"Pd–O": 2.05, "Ra–O": 2.77}, "neighbours": {"Ra": "8 O (2 at 2.77, 2 at 2.83 and 4 at 3.18 Å) [distorted RaO₈ cube]", "Pd": "4 O at 2.05 Å and 2 Pd at 2.65 Å [PdO₄ square, angles 82 to 98°]", "O": "2 Pd at 2.05 Å (81° apart) and 4 Ra (1 at 2.77, 1 at 2.83 and 2 at 3.18 Å)"}, "shortest_distances_of_other_pairs_Å": {"Ra–Pd": 3.53, "Ra–Ra": 3.94}, "lowest_mixture_of_other_formulas": [{"formula": "Ra2PdO3", "space_group": "Immm", "share_of_atoms": 0.5, "formation_energy_eV_per_atom": -2.039, "structure_is_by_analogy": true}, {"formula": "RaPdO3", "space_group": "P6_3mc", "share_of_atoms": 0.417, "formation_energy_eV_per_atom": -1.603, "structure_is_by_analogy": true}, {"formula": "Pd", "share_of_atoms": 0.083}], "energy_above_that_mixture_meV_per_atom": -30}, "notes_on_the_results": {"notes": ["Through its 8 O, Ra shares faces with 2 Ra, edges with 6 Ra and 6 Pd, and corners with 4 Ra and 4 Pd. Through its 4 O, Pd shares edges with 6 Ra and 2 Pd, and corners with 4 Ra.", "The relaxed crystal is itself among the listed phases, one built by analogy with a form of BaPdO₂.", "No moments survive from a start with parallel spins.", "The band gap is indirect, from Γ to a point near k = (0.5, 0.5, 0.33). The least direct gap lies at Γ. Here k is in the reciprocal axes of the conventional cell.", "In our tests on compounds of Rh, Ir, Pd, Pt or Au with oxygen or a halogen, so narrow a gap in r²SCAN was typically 45 to 65% narrower than HSE06's, which may itself be too wide."]}, "run_times": {"relaxation_and_ground_state": ["The learned potential PET-MAD, first guess at the structure, which DFT may not use (8 atoms): 15 s on 4 vCPUs (AMD EPYC).", "r²SCAN single point, 3 runs (8 atoms): from 10 s (48 k-points) to 53 s (72 k-points, spin-polarised) on 4 vCPUs (Intel Xeon), summing to 1.9 min.", "r²SCAN relaxation (8 atoms, 72 k-points, 7 steps): 1.9 min on 4 vCPUs (Intel Xeon).", "r²SCAN single point with band energies, 2 runs (8 atoms, 72 k-points): 14 s (bands at 27 k-points) and 45 s (bands at 85 k-points) on 4 vCPUs (Intel Xeon).", "r²SCAN+SOC single point with band energies (8 atoms, 48 k-points, bands at 13 k-points): 88 s on 4 vCPUs (Intel Xeon).", "Together these used 26 vCPU-minutes."]}}